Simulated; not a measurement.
{"what": "the Si 2p, Zr 3d, Hf 4f and O 1s XPS lines at a defect", "defect": "a vacancy of O", "place": "0.3 Å into the orthorhombic Hf₀.₅Zr₀.₅O₂ from interface 2, orthorhombic Hf₀.₅Zr₀.₅O₂(100) over amorphous SiO₂", "stack": "orthorhombic Hf₀.₅Zr₀.₅O₂(100) on amorphous SiO₂", "series": ["XPS lines: the O vacancy in a stack of orthorhombic Hf₀.₅Zr₀.₅O₂(100) on amorphous SiO₂, by its depth at interface 2, orthorhombic Hf₀.₅Zr₀.₅O₂(100) over amorphous SiO₂"], "model": "The clean cell has 261 atoms and is 11.3 × 11.3 Å in the plane. It repeats 13 Å of orthorhombic Hf₀.₅Zr₀.₅O₂ and 13 Å of amorphous SiO₂, with no vacuum. The periodic stack has 13 Å of orthorhombic Hf₀.₅Zr₀.₅O₂(100), at its own lattice, and 13 Å of amorphous SiO₂, with two abrupt interfaces and no hydrogen. The crystal's longest axis is normal to the interfaces, so it is polarised along them, and not across them. The glass was melted and quenched between the crystal's faces, with springs to keep the crystal whole, on the learned potential NEP89, and then annealed on the learned potential PET-MAD, while a restraint kept the layers from polarising along the normal. This one was chosen from 8 that r²SCAN relaxed, by their energies, gaps, built-in fields and odd coordinations. It was made with Hf, of which Zr then replaced half, in an ordered pattern. r²SCAN aged it by keeping whichever of 252 local disturbances lowered it, and relaxed its atoms and its period. It is one model of many possible local structures.", "method": "XPS binding energies by ΔSCF in VASP 6.6.1, with plane waves to 420 eV and PAW potentials, in the screened hybrid HSE06, the meta-GGA r²SCAN and the GGA PBEsol, each self-consistent. A binding energy is the total energy with one core electron taken from one atom, less the ground state's, with the atoms held. The valence electrons relax about the hole. The hole is spherical and has no spin, and the other core electrons are frozen, so there are no multiplets, spin–orbit splittings, satellites or widths. The structures were relaxed beforehand in our DFT code's HSE06. The runs have the one k-point (¼, ¼, ¼). The electron leaves the cell, and the hole's periodic images are removed by this study's own solution of Komsa and Pasquarello's model, with the layers' calculated optical permittivities. That leaves a lone hole at its nearest interface, with the thick layer on each side going on for ever, and with any layer of under 8.5 Å between them as it is. No layer has free carriers. The defect has the lowest form that a search found near its site, from starts that were built by rule or proposed by learned potentials. It's named as it was built, and its bonds show what it became. Only a few of the added and near atoms have a hole. Most near ones were picked for a bond to an added atom or for the largest change of their potential in our DFT code, so they aren't typical. Each charge has the spin that a search for lower electronic states found in our DFT code, and keeps it with the hole. Of the charges that stayed at the defect, those given are up to three that HSE06 has lowest as the Fermi level crosses the gap of orthorhombic Hf₀.₅Zr₀.₅O₂, with the one at its top, and the neutral one of a bare O vacancy. None under −4 was tried, and those over +4 only for some impurities and added protons. The defect's own images are removed by that model too, with static permittivities, and its cell is lined up with the clean stack at the far atoms. The PAW files are Hf_sv_GW, O, Si_GW and Zr_sv. VASP's warning from BRMIX comes once, as a charged cell's run starts from neutral atoms' densities, and is harmless there. Where mixing didn't settle, a run went on by direct minimisation, and any error from FEXCP is that first try's.", "known_errors": "Against measurements, this study's HSE06 values (r²SCAN's at metals) were off on average by 0.32 eV (28.4%) in 55 shifts of atoms at interfaces or defects (with the right sign in 50 of the 51 of 0.3 eV or more), 0.33 eV (12.1%) in 16 shifts between layers (with the right sign in 16 of the 16 of 0.3 eV or more) and 0.42 eV (42% of a typical shift of 1 eV) in 38 lines counted from another element's or from a metal's Fermi level. Our marks are 25% with nine right signs in ten for each of the first two groups, and 0.5 eV for the third. By those, the first misses. Without GeO₂'s values, whose miss led us to change Ge's PAW file, the first group was 0.29 eV (26.6%) off, and the first misses. 49 more measured values have no calculated one. A measured peak's assignment to a bonding is itself often inferred, and some were measured on another shell, as Ga's and Ge's 3d. Of the shifts in the first two groups, Si's 36 were 0.20 eV (10.8%) off; O's 12 were 0.50 eV (32.1%) off. As a test of the frozen core, HSE06's shifts between gas molecules were set against all-electron ΔSCF in PySCF: Si 2p was, on average over 5 shifts, 0.26 eV (12%) too large; Zr 3d was, in one shift, 0.09 eV (4%) too large; Hf 4f was, on average over 3 shifts, 0.29 eV (21%) too large; O 1s was, on average over 15 shifts, 0.02 eV (1%) off. In r²SCAN, a cell of twice the area moved six shifts in three clean stacks by up to 0.04 eV (4% of a shift of 1 eV), and a 4 × 4 mesh of k-points by up to 0.01. A shift between two layers includes this model's interface dipole. Its error can only be judged from the band offsets, which have the functional's own error too. Over this study's defects the size checks average 0.02, 0.03 and 0.07 eV at charges 0, ±1 and ±2 (about 9, 3 and 6% of the initial-state changes), though far-reaching forms have none. At ±3 and ±4, where few have one, the correction for the defect's images averages 0.4 eV (25%). No higher charge has one, so those are the least sure. ", "notes": ["With the defect in charge +2, the defect has rebonded, and left the site at which it was built; O124 lies 1.4 Å from its own site in the clean stack; O227 lies 2.1 Å from its own site in the clean stack; O227 has moved onto the site of O223; 5 bonds beyond the defect's own atoms have formed or broken, so the changes include a rearrangement of the stack.", "In HSE06, r²SCAN and PBEsol the hole on Zr1 in charge −1 moves the unpaired electrons among the defect's atoms, which is counted in its screening, though sudden photoemission need not do that.", "An unpaired electron splits the lines of the atoms that it lies on, and the values are of the mean."], "conventions": "A shift is positive where the binding energy is higher, and counts from a layer's mean line in the clean stack: Si 2p from that of the amorphous SiO₂ and Zr 3d, Hf 4f and O 1s from that of the orthorhombic Hf₀.₅Zr₀.₅O₂. A mean line is that of the layer's regular inner atoms, with their mean initial state and the mean screening of up to three of them. A shift's initial-state part is that of the core's Kohn–Sham level in the ground state, and its final-state part is the rest, which comes from how the hole is screened. Each binding energy is calculated as a difference from the same line in a gas, and put on an absolute scale by the measured Si 2p at 107.3 eV in SiH₄ (as given in Ozaki, arXiv:1607.05544, 2016) and O 1s at 539.9 eV in H₂O (as given in Huang, J. Chem. Theory Comput., 20, 7990, 2024). A shift uses no measured value. The valence edge of orthorhombic Hf₀.₅Zr₀.₅O₂ is its bulk's, at the layer's middle in the clean stack, in each functional's own bands, and a crystal's includes spin–orbit coupling. Its distance from this cell's last filled level is our DFT code's, with r²SCAN's for PBEsol. A measurement from the Fermi level is higher by that level's height over the edge. An IAO charge is an atom's charge in our DFT code's intrinsic atomic orbitals, in HSE06, without the hole. Atoms keep their numbers in the clean stack. A depth counts from the plane that divides two layers, which an interface's own atoms can lie on either side of. Interface 1 is orthorhombic Hf₀.₅Zr₀.₅O₂(100) under amorphous SiO₂. Interface 2 is orthorhombic Hf₀.₅Zr₀.₅O₂(100) over amorphous SiO₂. Added atoms follow the last. A change is an atom's binding energy with the defect, less its own in the clean stack. Places in Å count from the defect's centre, with z across the layers. A size check is what a cell of twice the area, relaxed again, would add to a line's initial-state part, going by the potential at that atom in our DFT code's HSE06. The values don't include it.", "mean_lines_of_the_clean_stack": [{"line": "Hf 4f", "layer": "orthorhombic Hf₀.₅Zr₀.₅O₂", "inner_atoms": 15, "of_which_a_hole_counts_in_the_mean": 3, "shift_eV": "the zero", "Hf 4f binding energy from the valence edge of orthorhombic Hf₀.₅Zr₀.₅O₂, less that of gaseous HfF₄ from the vacuum, eV": {"HSE06": -11.66, "r²SCAN": -10.88, "PBEsol": -10.62}, "standard_deviation_of_their_initial_state_shifts_in_PBEsol_eV": 0.1, "slope_of_the_layer's_initial_state_shifts_along_z_in_PBEsol_eV_per_nm": 0.14, "part of the line that is screening by the other layers, in the continuum model, eV": 0.06}, {"line": "Zr 3d", "layer": "orthorhombic Hf₀.₅Zr₀.₅O₂", "inner_atoms": 15, "of_which_a_hole_counts_in_the_mean": 3, "shift_eV": "the zero", "Zr 3d binding energy from the valence edge of orthorhombic Hf₀.₅Zr₀.₅O₂, less that of gaseous ZrF₄ from the vacuum, eV": {"HSE06": -11.93, "r²SCAN": -11.14, "PBEsol": -10.85}, "standard_deviation_of_their_initial_state_shifts_in_PBEsol_eV": 0.07, "slope_of_the_layer's_initial_state_shifts_along_z_in_PBEsol_eV_per_nm": 0.14, "part of the line that is screening by the other layers, in the continuum model, eV": 0.05}, {"line": "O 1s", "layer": "orthorhombic Hf₀.₅Zr₀.₅O₂", "inner_atoms": 46, "of_which_a_hole_counts_in_the_mean": 3, "shift_eV": "the zero", "O 1s binding energy from the valence edge of orthorhombic Hf₀.₅Zr₀.₅O₂, eV": {"HSE06": 527.29, "r²SCAN": 527.99, "PBEsol": 528.4}, "standard_deviation_of_their_initial_state_shifts_in_PBEsol_eV": 0.2, "slope_of_the_layer's_initial_state_shifts_along_z_in_PBEsol_eV_per_nm": 0.14, "part of the line that is screening by the other layers, in the continuum model, eV": 0.05}, {"line": "Si 2p", "layer": "amorphous SiO₂", "inner_atoms": 22, "of_which_a_hole_counts_in_the_mean": 3, "shift_eV": "the zero", "Si 2p binding energy from the valence edge of orthorhombic Hf₀.₅Zr₀.₅O₂, eV": {"HSE06": 100.08, "r²SCAN": 100.8, "PBEsol": 100.9}, "standard_deviation_of_their_initial_state_shifts_in_PBEsol_eV": 0.19, "slope_of_the_layer's_initial_state_shifts_along_z_in_PBEsol_eV_per_nm": -0.28, "part of the line that is screening by the other layers, in the continuum model, eV": -0.11}, {"line": "O 1s", "layer": "amorphous SiO₂", "inner_atoms": 40, "of_which_a_hole_counts_in_the_mean": 3, "shift_eV": {"HSE06": 1.84, "r²SCAN": 1.93, "PBEsol": 1.84}, "O 1s binding energy from the valence edge of orthorhombic Hf₀.₅Zr₀.₅O₂, eV": {"HSE06": 529.13, "r²SCAN": 529.92, "PBEsol": 530.24}, "standard_deviation_of_their_initial_state_shifts_in_PBEsol_eV": 0.16, "slope_of_the_layer's_initial_state_shifts_along_z_in_PBEsol_eV_per_nm": -0.28, "part of the line that is screening by the other layers, in the continuum model, eV": -0.11}], "the_same_atoms_in_the_clean_stack": [{"atom": "Si174", "place": "0.6 Å into the amorphous SiO₂ from interface 2", "bonds_angstrom": {"O258": 1.59, "O227": 1.617, "O223": 1.618, "O261": 1.63}, "iao_charge": 1.75, "Si 2p shift, eV": {"HSE06": -0.62, "r²SCAN": -0.67, "PBEsol": -0.66}, "parts_of_PBEsol's_shift_eV": {"initial_state": -0.14, "final_state": -0.52}}, {"atom": "Zr1", "place": "1.0 Å into the orthorhombic Hf₀.₅Zr₀.₅O₂ from interface 2", "bonds_angstrom": {"O125": 2.045, "O251": 2.077, "O150": 2.129, "O227": 2.154, "O111": 2.204, "O108": 2.223, "O223": 2.344}, "iao_charge": 1.67, "Zr 3d shift, eV": {"HSE06": 0.19, "r²SCAN": 0.19, "PBEsol": 0.19}, "parts_of_PBEsol's_shift_eV": {"initial_state": 0.06, "final_state": 0.13}}, {"atom": "Hf6", "place": "1.4 Å into the orthorhombic Hf₀.₅Zr₀.₅O₂ from interface 2", "bonds_angstrom": {"O96": 2.068, "O223": 2.075, "O113": 2.105, "O124": 2.117, "O200": 2.165, "O104": 2.185, "O249": 2.296}, "iao_charge": 1.57, "Hf 4f shift, eV": {"HSE06": 0.17, "r²SCAN": 0.16, "PBEsol": 0.15}, "parts_of_PBEsol's_shift_eV": {"initial_state": 0.05, "final_state": 0.1}}, {"atom": "O124", "place": "1.8 Å into the orthorhombic Hf₀.₅Zr₀.₅O₂ from interface 2", "bonds_angstrom": {"Zr2": 2.012, "Hf6": 2.117, "Zr11": 2.285}, "bond_angles_degrees": [103, 113, 141], "iao_charge": -0.81, "O 1s shift, eV": {"HSE06": -0.06, "r²SCAN": -0.05, "PBEsol": -0.06}, "parts_of_PBEsol's_shift_eV": {"initial_state": -0.09, "final_state": 0.03}}, {"atom": "O227", "place": "0.2 Å into the amorphous SiO₂ from interface 2", "bonds_angstrom": {"Si174": 1.617, "Zr1": 2.154, "Hf8": 2.276}, "bond_angles_degrees": [96, 101, 104], "iao_charge": -0.86, "O 1s shift, eV": {"HSE06": 0.74, "r²SCAN": 0.75, "PBEsol": 0.71}, "parts_of_PBEsol's_shift_eV": {"initial_state": 0.01, "final_state": 0.7}}], "with_the_defect": [{"charge": "+2", "net_spin_moment_mu_B": 0, "Fermi levels at which our DFT code's HSE06 has it lowest of the charges that stayed at the defect, in eV over the valence edge of orthorhombic Hf₀.₅Zr₀.₅O₂ where that layer comes nearest, in a gap of 5.57 eV": [0.0, 3.84], "place": "0.3 Å into the orthorhombic Hf₀.₅Zr₀.₅O₂ from interface 2", "new_bonds_angstrom": {"Zr5–O95": 2.4, "Hf6–O227": 2.45, "Zr11–O54": 2.4, "O124–Si174": 1.67}, "broken_bonds_angstrom": {"Hf8–O227": 3.62, "Hf9–O91": 2.97, "Zr11–O124": 3.96}, "atoms_with_a_hole": [{"atom": "Si174", "which": "1.5 Å from the defect's centre", "place": "0.4 Å into the amorphous SiO₂ from interface 2", "bonds_angstrom": {"O258": 1.583, "O227": 1.615, "O261": 1.627, "O124": 1.666}, "iao_charge": 1.76, "Si 2p shift, eV": {"HSE06": 0.1, "r²SCAN": 0.01, "PBEsol": -0.04}, "parts_of_PBEsol's_shift_eV": {"initial_state": 0.51, "final_state": -0.55}, "change_eV": {"HSE06": 0.71, "r²SCAN": 0.68, "PBEsol": 0.62}, "parts_of_PBEsol's_change_eV": {"initial_state": 0.65, "final_state": -0.03}, "size_check_eV": 0.06}, {"atom": "Zr1", "which": "2.4 Å from the defect's centre", "place": "1.1 Å into the orthorhombic Hf₀.₅Zr₀.₅O₂ from interface 2", "bonds_angstrom": {"O125": 1.967, "O227": 2.07, "O251": 2.079, "O150": 2.106, "O108": 2.18, "O111": 2.253}, "iao_charge": 1.67, "Zr 3d shift, eV": {"HSE06": 0.54, "r²SCAN": 0.51, "PBEsol": 0.48}, "parts_of_PBEsol's_shift_eV": {"initial_state": 0.32, "final_state": 0.16}, "change_eV": {"HSE06": 0.35, "r²SCAN": 0.32, "PBEsol": 0.29}, "parts_of_PBEsol's_change_eV": {"initial_state": 0.26, "final_state": 0.03}, "size_check_eV": -0.08}, {"atom": "Hf6", "which": "2.0 Å from the defect's centre", "place": "1.4 Å into the orthorhombic Hf₀.₅Zr₀.₅O₂ from interface 2", "bonds_angstrom": {"O113": 2.058, "O200": 2.074, "O96": 2.083, "O104": 2.092, "O124": 2.137, "O249": 2.291, "O227": 2.455}, "iao_charge": 1.59, "Hf 4f shift, eV": {"HSE06": 0.88, "r²SCAN": 0.82, "PBEsol": 0.76}, "parts_of_PBEsol's_shift_eV": {"initial_state": 0.67, "final_state": 0.09}, "change_eV": {"HSE06": 0.71, "r²SCAN": 0.66, "PBEsol": 0.61}, "parts_of_PBEsol's_change_eV": {"initial_state": 0.62, "final_state": -0.01}, "size_check_eV": 0.02}, {"atom": "O124", "which": "2.1 Å from the defect's centre", "place": "0.5 Å into the orthorhombic Hf₀.₅Zr₀.₅O₂ from interface 2", "bonds_angstrom": {"Si174": 1.666, "Hf6": 2.137, "Zr2": 2.195}, "bond_angles_degrees": [98, 103, 136], "iao_charge": -0.87, "O 1s shift, eV": {"HSE06": 1.78, "r²SCAN": 1.74, "PBEsol": 1.6}, "parts_of_PBEsol's_shift_eV": {"initial_state": 0.94, "final_state": 0.66}, "change_eV": {"HSE06": 1.84, "r²SCAN": 1.79, "PBEsol": 1.66}, "parts_of_PBEsol's_change_eV": {"initial_state": 1.03, "final_state": 0.63}, "size_check_eV": -0.02}, {"atom": "O227", "which": "0.5 Å from the defect's centre", "place": "0.1 Å into the orthorhombic Hf₀.₅Zr₀.₅O₂ from interface 2", "bonds_angstrom": {"Si174": 1.615, "Zr1": 2.07, "Hf6": 2.455}, "bond_angles_degrees": [92, 113, 142], "iao_charge": -0.87, "O 1s shift, eV": {"HSE06": 1.66, "r²SCAN": 1.64, "PBEsol": 1.52}, "parts_of_PBEsol's_shift_eV": {"initial_state": 0.83, "final_state": 0.69}, "change_eV": {"HSE06": 0.91, "r²SCAN": 0.89, "PBEsol": 0.81}, "parts_of_PBEsol's_change_eV": {"initial_state": 0.81, "final_state": 0.0}, "size_check_eV": 0.11}], "near_atoms_angstrom": {"O227": [-0.14, 0.45, -0.14], "Si174": [-1.19, -0.63, -0.73], "Hf6": [1.11, -1.29, 1.07], "O124": [-0.73, -1.94, 0.19], "Zr1": [-0.03, 2.31, 0.77], "O96": [0.36, -0.09, 2.6], "O200": [2.51, -0.77, -0.36], "O258": [-1.2, -0.76, -2.3], "O261": [-2.71, -0.5, -0.18], "O111": [-1.76, 1.54, 2.0], "O125": [1.7, 2.11, 1.68], "O150": [1.45, 2.98, -0.56], "O113": [2.79, -0.8, 2.16], "O249": [1.95, -3.11, -0.03], "Hf8": [-3.5, 0.94, 1.09], "Zr2": [-2.72, -2.53, 0.91], "O110": [-2.83, -0.92, 2.4]}, "PBEsol's initial-state changes of the near atoms' lines, with no hole, eV": {"O227 1s": 0.81, "Si174 2p": 0.65, "Hf6 4f": 0.62, "O124 1s": 1.03, "Zr1 3d": 0.26, "O96 1s": 0.51, "O200 1s": 0.72, "O258 1s": 0.33, "O261 1s": 0.35, "O111 1s": 0.39, "O125 1s": 0.56, "O150 1s": 0.27, "O113 1s": 0.37, "O249 1s": 0.13, "Hf8 4f": 0.1, "Zr2 3d": 0.85, "O110 1s": 0.42}}, {"charge": "0", "net_spin_moment_mu_B": 0, "Fermi levels at which our DFT code's HSE06 has it lowest of the charges that stayed at the defect, in eV over the valence edge of orthorhombic Hf₀.₅Zr₀.₅O₂ where that layer comes nearest, in a gap of 5.57 eV": [3.85, 5.08], "place": "0.3 Å into the orthorhombic Hf₀.₅Zr₀.₅O₂ from interface 2", "new_bonds_angstrom": {"Hf6–Si174": 2.99}, "atoms_with_a_hole": [{"atom": "Si174", "which": "1.3 Å from the defect's centre", "place": "0.4 Å into the amorphous SiO₂ from interface 2", "bonds_angstrom": {"O258": 1.624, "O227": 1.67, "O261": 1.707, "Hf6": 2.986}, "iao_charge": 1.03, "Si 2p shift, eV": {"HSE06": -1.85, "r²SCAN": -1.94, "PBEsol": -1.78}, "parts_of_PBEsol's_shift_eV": {"initial_state": -0.73, "final_state": -1.05}, "change_eV": {"HSE06": -1.23, "r²SCAN": -1.28, "PBEsol": -1.12}, "parts_of_PBEsol's_change_eV": {"initial_state": -0.59, "final_state": -0.53}, "size_check_eV": -0.01}, {"atom": "Zr1", "which": "2.5 Å from the defect's centre", "place": "1.0 Å into the orthorhombic Hf₀.₅Zr₀.₅O₂ from interface 2", "bonds_angstrom": {"O125": 2.026, "O227": 2.033, "O251": 2.049, "O150": 2.13, "O108": 2.146, "O111": 2.229}, "iao_charge": 1.61, "Zr 3d shift, eV": {"HSE06": -0.13, "r²SCAN": -0.14, "PBEsol": -0.12}, "parts_of_PBEsol's_shift_eV": {"initial_state": -0.22, "final_state": 0.1}, "change_eV": {"HSE06": -0.32, "r²SCAN": -0.33, "PBEsol": -0.31}, "parts_of_PBEsol's_change_eV": {"initial_state": -0.28, "final_state": -0.03}, "size_check_eV": -0.01}, {"atom": "Hf6", "which": "2.0 Å from the defect's centre", "place": "1.4 Å into the orthorhombic Hf₀.₅Zr₀.₅O₂ from interface 2", "bonds_angstrom": {"O96": 2.05, "O124": 2.108, "O113": 2.138, "O200": 2.148, "O104": 2.17, "O249": 2.283, "Si174": 2.986}, "iao_charge": 1.43, "Hf 4f shift, eV": {"HSE06": 0.01, "r²SCAN": -0.01, "PBEsol": 0.03}, "parts_of_PBEsol's_shift_eV": {"initial_state": 0.11, "final_state": -0.08}, "change_eV": {"HSE06": -0.16, "r²SCAN": -0.17, "PBEsol": -0.12}, "parts_of_PBEsol's_change_eV": {"initial_state": 0.06, "final_state": -0.18}, "size_check_eV": -0.01}, {"atom": "O124", "which": "3.0 Å from the defect's centre", "place": "1.8 Å into the orthorhombic Hf₀.₅Zr₀.₅O₂ from interface 2", "bonds_angstrom": {"Zr2": 2.016, "Hf6": 2.108, "Zr11": 2.232}, "bond_angles_degrees": [104, 115, 136], "iao_charge": -0.79, "O 1s shift, eV": {"HSE06": -0.09, "r²SCAN": -0.09, "PBEsol": -0.08}, "parts_of_PBEsol's_shift_eV": {"initial_state": -0.07, "final_state": -0.01}, "change_eV": {"HSE06": -0.03, "r²SCAN": -0.04, "PBEsol": -0.02}, "parts_of_PBEsol's_change_eV": {"initial_state": 0.02, "final_state": -0.04}, "size_check_eV": 0.01}, {"atom": "O227", "which": "2.0 Å from the defect's centre", "place": "0.1 Å into the amorphous SiO₂ from interface 2", "bonds_angstrom": {"Si174": 1.67, "Zr1": 2.033, "Hf8": 2.319}, "bond_angles_degrees": [99, 106, 113], "iao_charge": -0.83, "O 1s shift, eV": {"HSE06": 0.4, "r²SCAN": 0.43, "PBEsol": 0.4}, "parts_of_PBEsol's_shift_eV": {"initial_state": 0.02, "final_state": 0.38}, "change_eV": {"HSE06": -0.34, "r²SCAN": -0.32, "PBEsol": -0.31}, "parts_of_PBEsol's_change_eV": {"initial_state": 0.0, "final_state": -0.31}, "size_check_eV": 0.01}], "near_atoms_angstrom": {"Si174": [-1.04, -0.27, -0.7], "O227": [-1.52, 1.3, -0.4], "Hf6": [1.08, -1.32, 1.12], "Zr1": [-0.19, 2.35, 0.73], "O200": [2.5, -0.68, -0.36], "O258": [-1.13, -0.58, -2.29], "O261": [-2.53, -0.86, -0.11], "O96": [0.42, -0.24, 2.72], "O125": [1.6, 1.81, 1.52], "O124": [-0.59, -2.55, 1.5], "O111": [-1.65, 1.48, 2.17], "O150": [1.38, 2.95, -0.58], "O249": [1.81, -3.0, -0.25], "Hf8": [-3.31, 0.85, 1.01], "O113": [2.88, -0.79, 2.15], "Zr2": [-2.54, -2.55, 0.99], "Si170": [3.04, -2.14, -0.88]}, "PBEsol's initial-state changes of the near atoms' lines, with no hole, eV": {"Si174 2p": -0.59, "O227 1s": 0.0, "Hf6 4f": 0.06, "Zr1 3d": -0.28, "O200 1s": 0.1, "O258 1s": -0.53, "O261 1s": -0.22, "O96 1s": 0.13, "O125 1s": 0.08, "O124 1s": 0.02, "O111 1s": 0.0, "O150 1s": 0.0, "O249 1s": -0.01, "Hf8 4f": 0.09, "O113 1s": -0.04, "Zr2 3d": -0.11, "Si170 2p": 0.02}}, {"charge": "−1", "net_spin_moment_mu_B": 1, "hirshfeld_spins_in_dft's_HSE06": {"Zr1": 0.26, "Hf6": 0.33, "Si174": 0.12}, "Fermi levels at which our DFT code's HSE06 has it lowest of the charges that stayed at the defect, in eV over the valence edge of orthorhombic Hf₀.₅Zr₀.₅O₂ where that layer comes nearest, in a gap of 5.57 eV": [5.09, 5.43], "place": "0.3 Å into the orthorhombic Hf₀.₅Zr₀.₅O₂ from interface 2", "new_bonds_angstrom": {"Hf6–Si174": 2.83}, "atoms_with_a_hole": [{"atom": "Si174", "which": "1.3 Å from the defect's centre", "place": "0.4 Å into the amorphous SiO₂ from interface 2", "bonds_angstrom": {"O258": 1.635, "O227": 1.684, "O261": 1.733, "Hf6": 2.834}, "iao_charge": 0.99, "Si 2p shift, eV": {"HSE06": -2.42, "r²SCAN": -2.49, "PBEsol": -2.28}, "parts_of_PBEsol's_shift_eV": {"initial_state": -1.09, "final_state": -1.19}, "change_eV": {"HSE06": -1.8, "r²SCAN": -1.83, "PBEsol": -1.62}, "parts_of_PBEsol's_change_eV": {"initial_state": -0.96, "final_state": -0.66}, "size_check_eV": 0.02}, {"atom": "Zr1", "which": "2.3 Å from the defect's centre", "place": "1.0 Å into the orthorhombic Hf₀.₅Zr₀.₅O₂ from interface 2", "bonds_angstrom": {"O125": 2.045, "O227": 2.06, "O251": 2.096, "O150": 2.15, "O111": 2.229, "O108": 2.249}, "iao_charge": 1.49, "Zr 3d shift, eV": {"HSE06": -1.87, "r²SCAN": -1.57, "PBEsol": -1.31}, "parts_of_PBEsol's_shift_eV": {"initial_state": -0.65, "final_state": -0.66}, "change_eV": {"HSE06": -2.06, "r²SCAN": -1.76, "PBEsol": -1.51}, "parts_of_PBEsol's_change_eV": {"initial_state": -0.71, "final_state": -0.8}, "size_check_eV": 0.01}, {"atom": "Hf6", "which": "1.9 Å from the defect's centre", "place": "1.3 Å into the orthorhombic Hf₀.₅Zr₀.₅O₂ from interface 2", "bonds_angstrom": {"O96": 2.1, "O124": 2.108, "O200": 2.161, "O113": 2.231, "O104": 2.312, "O249": 2.339, "Si174": 2.834}, "iao_charge": 1.26, "Hf 4f shift, eV": {"HSE06": -1.26, "r²SCAN": -1.14, "PBEsol": -0.9}, "parts_of_PBEsol's_shift_eV": {"initial_state": -0.4, "final_state": -0.5}, "change_eV": {"HSE06": -1.43, "r²SCAN": -1.31, "PBEsol": -1.05}, "parts_of_PBEsol's_change_eV": {"initial_state": -0.45, "final_state": -0.6}, "size_check_eV": 0.03}, {"atom": "O124", "which": "3.0 Å from the defect's centre", "place": "1.8 Å into the orthorhombic Hf₀.₅Zr₀.₅O₂ from interface 2", "bonds_angstrom": {"Zr2": 2.007, "Hf6": 2.108, "Zr11": 2.198}, "bond_angles_degrees": [108, 118, 131], "iao_charge": -0.78, "O 1s shift, eV": {"HSE06": -0.32, "r²SCAN": -0.3, "PBEsol": -0.24}, "parts_of_PBEsol's_shift_eV": {"initial_state": -0.22, "final_state": -0.02}, "change_eV": {"HSE06": -0.27, "r²SCAN": -0.25, "PBEsol": -0.19}, "parts_of_PBEsol's_change_eV": {"initial_state": -0.13, "final_state": -0.06}, "size_check_eV": 0.01}, {"atom": "O227", "which": "2.1 Å from the defect's centre", "place": "0.1 Å into the amorphous SiO₂ from interface 2", "bonds_angstrom": {"Si174": 1.684, "Zr1": 2.06, "Hf8": 2.261}, "bond_angles_degrees": [99, 106, 108], "iao_charge": -0.83, "O 1s shift, eV": {"HSE06": -0.19, "r²SCAN": -0.14, "PBEsol": -0.1}, "parts_of_PBEsol's_shift_eV": {"initial_state": -0.4, "final_state": 0.3}, "change_eV": {"HSE06": -0.93, "r²SCAN": -0.88, "PBEsol": -0.81}, "parts_of_PBEsol's_change_eV": {"initial_state": -0.41, "final_state": -0.4}, "size_check_eV": 0.03}], "near_atoms_angstrom": {"Si174": [-1.06, -0.31, -0.7], "Hf6": [0.98, -1.24, 1.03], "O227": [-1.58, 1.27, -0.42], "Zr1": [-0.15, 2.22, 0.72], "O200": [2.5, -0.68, -0.39], "O258": [-1.15, -0.58, -2.31], "O261": [-2.6, -0.87, -0.14], "O96": [0.42, -0.2, 2.77], "O124": [-0.61, -2.53, 1.53], "O125": [1.66, 1.94, 1.63], "O111": [-1.67, 1.48, 2.17], "O150": [1.42, 2.91, -0.58], "O249": [1.79, -3.01, -0.27], "Hf8": [-3.3, 0.84, 0.98], "O113": [2.86, -0.77, 2.14], "Zr2": [-2.54, -2.54, 0.96], "Si170": [3.02, -2.14, -0.88]}, "PBEsol's initial-state changes of the near atoms' lines, with no hole, eV": {"Si174 2p": -0.96, "Hf6 4f": -0.45, "O227 1s": -0.41, "Zr1 3d": -0.71, "O200 1s": -0.17, "O258 1s": -0.84, "O261 1s": -0.49, "O96 1s": -0.1, "O124 1s": -0.13, "O125 1s": -0.21, "O111 1s": -0.18, "O150 1s": -0.33, "O249 1s": -0.3, "Hf8 4f": -0.16, "O113 1s": -0.33, "Zr2 3d": -0.33, "Si170 2p": -0.23}}, {"charge": "−2", "net_spin_moment_mu_B": 0, "Fermi levels at which our DFT code's HSE06 has it lowest of the charges that stayed at the defect, in eV over the valence edge of orthorhombic Hf₀.₅Zr₀.₅O₂ where that layer comes nearest, in a gap of 5.57 eV": [5.44, 5.57], "place": "0.3 Å into the orthorhombic Hf₀.₅Zr₀.₅O₂ from interface 2", "new_bonds_angstrom": {"Hf6–Si174": 2.68}, "broken_bonds_angstrom": {"Zr2–O99": 3.13}, "atoms_with_a_hole": [{"atom": "Si174", "which": "1.4 Å from the defect's centre", "place": "0.3 Å into the amorphous SiO₂ from interface 2", "bonds_angstrom": {"O258": 1.647, "O227": 1.7, "O261": 1.754, "Hf6": 2.684}, "iao_charge": 0.91, "Si 2p shift, eV": {"HSE06": -2.95, "r²SCAN": -3.0, "PBEsol": -2.76}, "parts_of_PBEsol's_shift_eV": {"initial_state": -1.46, "final_state": -1.3}, "change_eV": {"HSE06": -2.34, "r²SCAN": -2.34, "PBEsol": -2.1}, "parts_of_PBEsol's_change_eV": {"initial_state": -1.32, "final_state": -0.78}, "size_check_eV": 0.02}, {"atom": "Zr1", "which": "2.3 Å from the defect's centre", "place": "0.9 Å into the orthorhombic Hf₀.₅Zr₀.₅O₂ from interface 2", "bonds_angstrom": {"O227": 2.061, "O125": 2.063, "O251": 2.12, "O150": 2.156, "O111": 2.234, "O108": 2.326}, "iao_charge": 1.46, "Zr 3d shift, eV": {"HSE06": -2.01, "r²SCAN": -1.82, "PBEsol": -1.57}, "parts_of_PBEsol's_shift_eV": {"initial_state": -0.97, "final_state": -0.6}, "change_eV": {"HSE06": -2.2, "r²SCAN": -2.01, "PBEsol": -1.77}, "parts_of_PBEsol's_change_eV": {"initial_state": -1.03, "final_state": -0.74}, "size_check_eV": 0.04}, {"atom": "Hf6", "which": "1.7 Å from the defect's centre", "place": "1.2 Å into the orthorhombic Hf₀.₅Zr₀.₅O₂ from interface 2", "bonds_angstrom": {"O96": 2.063, "O124": 2.131, "O200": 2.19, "O249": 2.356, "O104": 2.525, "O113": 2.588, "Si174": 2.684}, "iao_charge": 1.12, "Hf 4f shift, eV": {"HSE06": -1.78, "r²SCAN": -1.65, "PBEsol": -1.35}, "parts_of_PBEsol's_shift_eV": {"initial_state": -0.79, "final_state": -0.56}, "change_eV": {"HSE06": -1.95, "r²SCAN": -1.81, "PBEsol": -1.5}, "parts_of_PBEsol's_change_eV": {"initial_state": -0.84, "final_state": -0.66}, "size_check_eV": 0.03}, {"atom": "O124", "which": "3.2 Å from the defect's centre", "place": "1.9 Å into the orthorhombic Hf₀.₅Zr₀.₅O₂ from interface 2", "bonds_angstrom": {"Zr2": 2.025, "Zr11": 2.111, "Hf6": 2.131}, "bond_angles_degrees": [112, 113, 128], "iao_charge": -0.75, "O 1s shift, eV": {"HSE06": -0.66, "r²SCAN": -0.6, "PBEsol": -0.51}, "parts_of_PBEsol's_shift_eV": {"initial_state": -0.42, "final_state": -0.09}, "change_eV": {"HSE06": -0.61, "r²SCAN": -0.55, "PBEsol": -0.45}, "parts_of_PBEsol's_change_eV": {"initial_state": -0.33, "final_state": -0.12}, "size_check_eV": -0.01}, {"atom": "O227", "which": "2.2 Å from the defect's centre", "place": "0.1 Å into the amorphous SiO₂ from interface 2", "bonds_angstrom": {"Si174": 1.7, "Zr1": 2.061, "Hf8": 2.196}, "bond_angles_degrees": [97, 102, 109], "iao_charge": -0.83, "O 1s shift, eV": {"HSE06": -0.62, "r²SCAN": -0.53, "PBEsol": -0.45}, "parts_of_PBEsol's_shift_eV": {"initial_state": -0.74, "final_state": 0.29}, "change_eV": {"HSE06": -1.36, "r²SCAN": -1.28, "PBEsol": -1.17}, "parts_of_PBEsol's_change_eV": {"initial_state": -0.75, "final_state": -0.42}, "size_check_eV": 0.05}], "near_atoms_angstrom": {"Si174": [-1.22, -0.24, -0.63], "Hf6": [0.75, -1.21, 0.91], "O227": [-1.75, 1.35, -0.4], "Zr1": [-0.18, 2.17, 0.65], "O200": [2.45, -0.66, -0.36], "O258": [-1.16, -0.51, -2.26], "O96": [0.4, -0.26, 2.71], "O261": [-2.86, -0.73, -0.24], "O125": [1.63, 1.88, 1.6], "O111": [-1.66, 1.48, 2.18], "O124": [-0.62, -2.7, 1.57], "O150": [1.4, 2.92, -0.6], "O249": [1.72, -2.97, -0.32], "Zr2": [-2.47, -2.41, 0.82], "Hf8": [-3.38, 0.9, 1.0], "Si170": [2.98, -2.11, -0.86], "O113": [2.95, -0.77, 2.2]}, "PBEsol's initial-state changes of the near atoms' lines, with no hole, eV": {"Si174 2p": -1.32, "Hf6 4f": -0.84, "O227 1s": -0.75, "Zr1 3d": -1.03, "O200 1s": -0.41, "O258 1s": -1.05, "O96 1s": -0.17, "O261 1s": -1.0, "O125 1s": -0.42, "O111 1s": -0.46, "O124 1s": -0.33, "O150 1s": -0.52, "O249 1s": -0.55, "Zr2 3d": -0.71, "Hf8 4f": -0.56, "Si170 2p": -0.45, "O113 1s": -0.67}}], "agreement_of_the_functionals_on_the_changes": {"margin": 0.1, "all methods": {"on_each_atom's_sign": {"agree": 19, "disagree": 0, "too_close_to_tell": 1}, "on_each_pair's_order": {"agree": 178, "disagree": 2, "too_close_to_tell": 10}}, "r²SCAN against HSE06": {"on_each_atom's_sign": {"agree": 19, "disagree": 0, "too_close_to_tell": 1}, "on_each_pair's_order": {"agree": 179, "disagree": 0, "too_close_to_tell": 11}, "mean_difference": 0.0345, "mean_absolute_difference_as_percent_of_the_mean_size": 5.9, "mean_absolute_difference_in_changes_between_atoms_as_percent_of_their_mean_size": 7.0}, "PBEsol against HSE06": {"on_each_atom's_sign": {"agree": 19, "disagree": 0, "too_close_to_tell": 1}, "on_each_pair's_order": {"agree": 178, "disagree": 2, "too_close_to_tell": 10}, "mean_difference": 0.122, "mean_absolute_difference_as_percent_of_the_mean_size": 16.3, "mean_absolute_difference_in_changes_between_atoms_as_percent_of_their_mean_size": 17.0}}, "median minutes for one hole on 32 CPUs, with each functional starting from the last one's orbitals": {"PBEsol": 7.7, "r²SCAN": 7.8, "HSE06": 43.9}, "run_times": ["single points of the ground state in VASP, in PBEsol, then r²SCAN, then HSE06, 5 runs (260 to 261 atoms): 4,204 to 8,001 s each on 32 vCPUs (AMD EPYC, Intel Xeon).", "single points with a core hole in VASP, in PBEsol, then r²SCAN, then HSE06, 40 runs (260 to 261 atoms): 2,379 to 10,571 s each on 32 vCPUs (AMD EPYC, Intel Xeon).", "single points with a core hole in VASP, in PBEsol, then r²SCAN, 2 runs (260 atoms): 1,213 to 1,858 s each on 32 vCPUs (AMD EPYC)."]}